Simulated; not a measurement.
{"formula": "NaAgSr2Cl6", "space_group": "R3", "property": "spin–orbit splittings at the band edges", "method": {"name": "r²SCAN with spin–orbit coupling", "program": "dft", "known_error": "In our tests on 11 semiconductors with no atom heavier than tellurium, r²SCAN's split-off energies were typically 5% under the measured ones (in Carrier and Wei, arXiv:cond-mat/0403409), while its gaps are usually too narrow, and its spin splittings have had only one test against measurement (Sakano et al., arXiv:1205.3005)."}, "notes": ["The bands, and so the gap, were made self-consistent with spin–orbit coupling, with no atom moved.", "Coordinates of k are in the reciprocal axes of the conventional cell.", "The remaining notes are on the crystal's structure and ground state.", "r²SCAN+rVV10 puts Cu's and Ag's filled d levels too high, so such a compound's gap is typically 1 to 2 eV too narrow, and can close."], "structure": {"cell": {"a": 7.106, "c": 18.941}, "sites": [["Na", "3a", 0, 0, 0], ["Ag", "3a", 0, 0, 0.4985], ["Sr", "3a", 0, 0, 0.2018], ["Sr", "3a", 0, 0, 0.7005], ["Cl", "9b", 0.0238, 0.709, 0.5972], ["Cl", "9b", 0.0235, 0.3143, 0.0973]], "relaxed_in": "r²SCAN+rVV10", "starting_structure": "a calculated one from the Alexandria database"}, "values": {"r²SCAN_gap_without_the_coupling_eV": 4.12, "r²SCAN_gap_with_the_coupling_eV": 4.08, "valence_top_at": "near k = (0, 0, 0.25)", "conduction_bottom_at": "Γ", "valence_spin_splitting_meV": 13, "conduction_spin_splitting_meV": 0, "conduction_spin_splitting_coefficient_α_eV_Å": "under 0.05"}, "ground_state": {"method": "r²SCAN+rVV10", "program": "dft", "energy_above_hull_meV_per_atom": 63, "magnetic_order": "none"}, "notes_on_the_results": {"notes": ["Without the coupling, neither edge is a threefold level that lies clear of the other bands, so no split-off energy is given.", "Spins at the valence edge: the band's two branches lie 13 meV apart. The edge lies 0.083 Å⁻¹ from Γ, where time reversal makes them meet, and 11 meV higher than the band there. The mean of the two branches is higher at the edge too, and without the coupling the edge already lies 0.10 Å⁻¹ from Γ. So it has been moved by something besides the splitting, and no linear coefficient describes it. Close to Γ the band's branches part by 2αk, with α of 0.23 eV Å along [0 0 1] and next to nothing across it, which doesn't count as the edge's.", "Spins at the conduction edge: the band's two branches lie within 1 meV of each other. Near Γ they have no splitting that is linear in k, or one with a coefficient under 0.05 eV Å. The fit gives about 0.005, which is too small to be resolved here."]}, "run_times": {"this_property": ["r²SCAN single point, 2 runs (10 atoms): 10 s (50 k-points) and 19 s (162 k-points) on 4 vCPUs (Intel Xeon).", "r²SCAN single point with band energies, 3 runs (10 atoms, 50 k-points): from 8 s (bands at 7 k-points) to 35 s (bands at 41 k-points) on 4 vCPUs (Intel Xeon), summing to 64 s.", "r²SCAN+SOC single point with band energies (10 atoms, 50 k-points, with a search for the band edges over many further k-points): 66 s on 16 vCPUs (Intel Xeon).", "Together these used 24 vCPU-minutes."]}}